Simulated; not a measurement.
{"formula": "Y2NiAg", "space_group": "Amm2", "property": "plasma frequency and Fermi velocity", "method": {"name": "r²SCAN", "program": "The DFT code and BoltzTraP2 26.3.1", "known_error": "In our tests on 28 metals, its plasma frequencies missed the measured ones by 13% in the median and were mostly too high, most of all in the magnets Fe and FeSn, at 1.7 and 2.6 times the measured."}, "notes": ["BoltzTraP2 interpolated the bands from 396 irreducible k-points. The sums over the Fermi surface are at 300 K, without spin–orbit coupling. The plasma frequency is Drude's, unscreened. All electrons are taken to have one mean free path λ, which isn't calculated. Correlations that make electrons heavier are left out."], "values": {"plasma_frequency_eV": 3.97, "rms_fermi_velocity_1e5_m_per_s": 4.86, "resistivity_times_mean_free_path_1e-16_ohm_m2": 15.9, "lowest_plasma_frequency_eV": 3.15, "highest_plasma_frequency_eV": 4.54, "resistivity_times_mean_free_path_along_best_axis_1e-16_ohm_m2": 12.4, "resistivity_times_mean_free_path_along_worst_axis_1e-16_ohm_m2": 25.6}, "structure": {"cell": {"a": 4.535, "b": 3.779, "c": 10.44}, "sites": [["Y", "2a", 0, 0, 0], ["Y", "2b", 0.5, 0, 0.2792], ["Ni", "2a", 0, 0, 0.718], ["Ag", "2b", 0.5, 0, 0.5646]], "relaxed_in": "r²SCAN", "starting_structure": "a calculated one from the Alexandria database"}, "ground_state": {"method": "r²SCAN", "program": "dft", "energy_above_hull_meV_per_atom": 58, "magnetic_order": "none"}, "notes_on_the_results": {"notes": ["The plasma frequency is 4.54 eV along a, 4.10 along b and 3.15 along c, with a root mean square of 3.97. On their own k-mesh, these sums have 0.57 states per eV and atom at the Fermi level.", "The resistivity times λ is 12.4 × 10⁻¹⁶ Ω m² along a, 14.6 along b and 25.6 along c, with a harmonic mean of 15.9."]}, "run_times": {"this_property": ["r²SCAN single point with band energies, 3 runs (4 atoms, 480 k-points): from 28 s (bands at 150 k-points) to 44 s (bands at 320 k-points) on 4 vCPUs (Intel Xeon), summing to 1.8 min.", "BoltzTraP2, band interpolation and Boltzmann transport, 2 runs (4 atoms, 4 bands): 6 s (150 irreducible k-points) and 7 s (396 irreducible k-points) on 4 vCPUs (AMD EPYC).", "Together these used 7.9 vCPU-minutes."]}}